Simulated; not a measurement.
{"formula": "K5CuP2", "space_group": "R-3m", "property": "effective masses", "method": {"name": "r²SCAN+rVV10 without spin–orbit coupling or phonons, as the bare bands' conductivity masses, averaged over each edge's carriers at 300 K", "program": "The DFT code and BoltzTraP2 26.3.1", "known_error": "We have no test on bands as narrow as its holes', whose masses depend strongly on the functional, and whose real carriers often hop as small polarons, while in our tests the electrons' masses of 12 semiconductors were 8% off HSE06's."}, "notes": ["A carrier's mass is the harmonic mean over directions.", "The distance to the next band is the least at one k-point, among the states within 0.1 eV of the edge.", "Coordinates of k are in the reciprocal axes of the conventional cell.", "The remaining notes are on the crystal's structure and ground state.", "The gap in r²SCAN+rVV10 is typically 20 to 30% too narrow, by our tests."], "caution": "Some of these results are doubtful; see the notes after them.", "structure": {"cell": {"a": 5.544, "c": 25.505}, "sites": [["K", "3a", 0, 0, 0], ["K", "6c", 0, 0, 0.136], ["K", "6c", 0, 0, 0.2832], ["Cu", "3b", 0, 0, 0.5], ["P", "6c", 0, 0, 0.4134]], "relaxed_in": "r²SCAN+rVV10", "starting_structure": "a calculated one from the Alexandria database"}, "values": {"electron_mass_mₑ": 0.29, "electron_masses_by_direction_mₑ": {"in the ab plane": 0.3, "along c": 0.27}, "electron_density_of_states_mass_mₑ": 0.28, "effective_density_of_conduction_states_at_300_K_per_cm3": 3.7e+18, "conduction_bottom_at": "Γ", "distance_to_the_next_conduction_band_eV": 1.4, "hole_mass_mₑ": 3.8, "hole_masses_by_direction_mₑ": {"in the ab plane": 3.5, "along c": 4.5}, "hole_density_of_states_mass_mₑ": 13, "effective_density_of_valence_states_at_300_K_per_cm3": 1.2e+21, "valence_top_at": "near k = (0.39, 0, 1.08)", "distance_to_the_next_valence_band_eV": 0.0}, "ground_state": {"method": "r²SCAN+rVV10", "program": "dft", "energy_above_hull_meV_per_atom": 0, "magnetic_order": "none"}, "notes_on_the_results": {"notes": ["HSE06 puts the valence top at zone-boundary point k = (0, 0, 1.5), so the holes' masses may differ from these."]}, "run_times": {"this_property": ["r²SCAN+rVV10 single point with band energies, 3 runs (8 atoms, 49 k-points): from 6 s (bands at 1 k-point) to 12 s (bands at 47 k-points) on 4 vCPUs (Intel Xeon), summing to 28 s.", "r²SCAN+rVV10 single point with band energies, 4 runs (8 atoms, 49 k-points): from 9 s (bands at 320 k-points) to 18 s (bands at 214 k-points) on 16 vCPUs (Intel Xeon), summing to 48 s.", "BoltzTraP2, band interpolation and Boltzmann transport (8 atoms, 3 bands, 493 irreducible k-points): 14 s on 4 vCPUs (AMD EPYC).", "Together these used 16 vCPU-minutes."]}}